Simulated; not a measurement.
{"guest": "Hf", "face": "γ-TiAl(110)", "about": "Hf in place of Al, from the face inwards. That bears on whether it gathers at the face of a growing film of TiAl, or is buried in it. The face was cut from the crystal with a = 2.81, c = 4.06 Å, with Al outermost. Its indices are those of the usual four-atom cell, whose a is √2 times that one. In r²SCAN+rVV10 a thinner clean slab has a lower magnetic state, which isn't used.", "method": "Plane-wave PAW DFT in VASP 6.6.1, with its usual datasets at 450 eV. rev-vdW-DF2 made the structures, from the proposals of the learned potential PET-MAD. RPBE, BEEF-vdW and r²SCAN+rVV10 are single points on those, with all lengths scaled to each one's own lattice. The face is an ideal one, in a small cell with no other defect, and energies are electronic unless they say otherwise. The slab is Al30Ti24, 11.2 Å thick with its lowest 18 atoms held, in a cell of 0.68 nm² by 24.7 Å. Its k-mesh is 3×3 for structures and 4×4 shifted for energies, which are extrapolated from a Gaussian smearing of 0.2 eV, and have a dipole correction. The slab's runs have no spin, and each state was tested for a magnet from one start in rev-vdW-DF2. Against rev-vdW-DF2's, lengths are +1.2% in RPBE, +0.4% in BEEF-vdW, +0.0% in r²SCAN+rVV10. The guest is counted from solid Hf, and the atom that it replaces from solid Al, which needn't be in equilibrium with this compound.", "search": "One Al atom was replaced in each of 3 of its planes. At each site, PET-MAD relaxed 32 starts up to 1.5 Å off the site, and DFT the lowest one or two that stayed within 2.4 Å of it and left the other atoms on theirs. Any structure in which whole planes of the film had slid was set aside, even if lower, since these values are for the unfaulted film. The guest may be lower between the atoms, on top of the face, or where a neighbour has filled the site, none of which is sought here, and nor is any barrier.", "known_errors": ["Our check against measurements, mostly quoted ones, had only lone atoms in pure metals, with no halogen and only two on a lattice site. It added the interstitials' zero-point energies. For the deepest H's energy against the enthalpy of solution in the bulk, in 14 cases (H), rev-vdW-DF2 was off by a mean 0.11 eV (24% of their mean size), and by 21% in the changes between them, which met our mark. The first figure is 42% in RPBE, 52% in BEEF-vdW and 23% in r²SCAN+rVV10. For the face's state against the deepest, beside the enthalpy of segregation, in 15 cases (C, S, Si and H), rev-vdW-DF2 was off by a mean 0.29 eV (23% of their mean size), and by 56% in the changes between them, which missed our mark. The first figure is 25% in RPBE, 25% in BEEF-vdW and 30% in r²SCAN+rVV10. Those on a lattice site were off by 0.70 eV (50%) and 0.75 eV (79%), against measurements that we had marked beforehand as weak.", "In random samples, the differences between a case's states and tops moved by a mean 0.01 eV (1% of their mean size) and at most 0.10 eV, in 174 cases, with two more k-points each way in rev-vdW-DF2. Lone atoms' formation energies then moved by a mean 0.01 eV (1% of their mean size) and at most 0.14 eV, in 171 cases. The Bader charges' grid wasn't tested.", "Our DFT code, a second code with its own datasets, differed on the energies between states and tops by a mean 0.02 eV (1% of their mean size) and at most 0.14 eV, in 122 cases, and in r²SCAN+rVV10 by a mean 0.02 eV (1% of their mean size) and at most 0.15 eV, in 122 cases. It didn't repeat the formation energies.", "On lattice sites, a larger slab moved those differences in rev-vdW-DF2 by a mean 0.11 eV (13% of their mean size) and at most 0.53 eV, in 18 cases, and the formation energies by a mean 0.09 eV (5% of their mean size) and at most 0.59 eV, in 20 cases.", "Between the atoms, a larger slab moved those differences in rev-vdW-DF2 by a mean 0.08 eV (4% of their mean size) and at most 0.37 eV, in 9 cases, and the formation energies by a mean 0.05 eV (4% of their mean size) and at most 0.20 eV, in 9 cases.", "With three times the starts, on the same potential, 1 of 119 states and 1 of 15 tops were new or over 0.05 eV lower."], "sites": [{"site_under_the_outermost_atoms_Å": 0.0, "the_guest_lies": "in the site", "formation_energy_eV": {"rev-vdW-DF2": 1.13, "RPBE": 1.0, "BEEF-vdW": 1.07, "r²SCAN+rVV10": 1.23, "range": "0.23 eV, 21% of their mean size", "signs": "agree"}, "energy_over_that_at_5.5_Å_eV": {"rev-vdW-DF2": -0.24, "RPBE": -0.38, "BEEF-vdW": -0.36, "r²SCAN+rVV10": -0.37, "range": "0.14 eV, 41% of their mean size", "signs": "agree"}, "in_rev-vdW-DF2": {"move_off_the_site_Å": 0.23, "height_over_the_clean_face's_outermost_atoms_Å": 0.23, "nearest_neighbours_Å": {"Al": [2.87, 2.87, 2.9], "Ti": [2.87, 2.88, 2.88, 2.88]}, "bader_charge_e": 0.14, "largest_move_of_a_film_atom_Å": 0.08, "it_and_its_neighbours_Å": "Hf 0.00 0.00 0.23; Al -0.93 2.70 -0.02; Al 0.93 -2.70 -0.02; Ti 2.33 -0.68 -1.31; Ti -2.34 0.68 -1.31; Ti 1.41 1.97 -1.33; Ti -1.42 -1.97 -1.33; Al 0.00 0.00 -2.68"}}, {"site_under_the_outermost_atoms_Å": 2.7, "the_guest_lies": "in the site", "formation_energy_eV": {"rev-vdW-DF2": 1.4, "RPBE": 1.39, "BEEF-vdW": 1.46, "r²SCAN+rVV10": 1.6, "range": "0.21 eV, 14% of their mean size", "signs": "agree"}, "energy_over_that_at_5.5_Å_eV": {"rev-vdW-DF2": 0.03, "RPBE": 0.01, "BEEF-vdW": 0.02, "r²SCAN+rVV10": 0.0, "range": "0.03 eV, of values near zero", "signs": "too near zero to tell"}, "in_rev-vdW-DF2": {"move_off_the_site_Å": 0.07, "height_over_the_clean_face's_outermost_atoms_Å": -2.67, "nearest_neighbours_Å": {"Al": [2.83, 2.85, 2.85, 2.89], "Ti": [2.86, 2.87, 2.87, 2.87, 2.88, 2.88, 2.88, 2.88]}, "bader_charge_e": -0.05, "largest_move_of_a_film_atom_Å": 0.16, "it_and_its_neighbours_Å": "Hf 0.00 0.00 -2.67; Al 0.00 0.00 0.16; Al 0.93 -2.70 -2.70; Al -0.93 2.70 -2.70; Ti -2.36 0.69 -4.14; Ti 2.36 -0.69 -4.14; Ti -1.46 -2.02 -1.25; Ti 1.46 2.03 -1.25; Ti 2.41 -0.69 -1.25; Ti -2.41 0.69 -1.25; Ti 1.45 2.00 -4.15; Ti -1.45 -2.01 -4.15; Al 0.00 0.00 -5.56"}}, {"site_under_the_outermost_atoms_Å": 5.5, "the_guest_lies": "in the site", "formation_energy_eV": {"rev-vdW-DF2": 1.37, "RPBE": 1.38, "BEEF-vdW": 1.43, "r²SCAN+rVV10": 1.6, "range": "0.23 eV, 16% of their mean size", "signs": "agree"}, "in_rev-vdW-DF2": {"move_off_the_site_Å": 0.05, "height_over_the_clean_face's_outermost_atoms_Å": -5.49, "nearest_neighbours_Å": {"Ti": [2.83, 2.83, 2.84, 2.84, 2.85, 2.85, 2.85, 2.86], "Al": [2.86, 2.86, 2.86, 2.86]}, "bader_charge_e": -0.1, "largest_move_of_a_film_atom_Å": 0.11, "it_and_its_neighbours_Å": "Hf 0.00 0.00 -5.49; Ti 2.36 -0.69 -4.09; Ti -2.36 0.69 -4.09; Ti -2.36 0.69 -6.92; Ti 2.36 -0.69 -6.92; Ti -1.45 -2.01 -4.08; Ti 1.45 2.01 -4.08; Ti 1.44 2.00 -6.92; Ti -1.44 -2.01 -6.92; Al 0.93 -2.70 -5.51; Al -0.93 2.70 -5.51; Al 0.00 0.00 -8.35; Al 0.00 0.00 -2.62"}}], "run_times": ["rev-vdW-DF2 single points on a crystal at several volumes in VASP, 3 runs (1 to 2 atoms): 267 to 364 s each on 16 vCPUs (AMD EPYC, Intel Xeon).", "RPBE single points on a crystal at several volumes in VASP, 3 runs (1 to 2 atoms): 19 to 44 s each on 16 vCPUs (AMD EPYC).", "BEEF-vdW single points on a crystal at several volumes in VASP, 3 runs (1 to 2 atoms): 256 to 448 s each on 16 vCPUs (AMD EPYC, Intel Xeon).", "r²SCAN+rVV10 single points on a crystal at several volumes in VASP, 3 runs (1 to 2 atoms): 100 to 334 s each on 16 vCPUs (AMD EPYC, Intel Xeon).", "a search with the learned potential PET-MAD, 4 runs (54 atoms): 39 to 52 s each on 16 vCPUs (AMD EPYC).", "rev-vdW-DF2 relaxation of a slab in VASP, with the learned potential PET-MAD choosing the steps, 5 runs (54 atoms): 562 to 1,050 s each on 16 vCPUs (AMD EPYC, Intel Xeon).", "rev-vdW-DF2 single point on a slab in VASP, with Bader's charges by critic2, 4 runs (54 atoms): 455 to 651 s each on 16 vCPUs (AMD EPYC).", "RPBE, BEEF-vdW and r²SCAN+rVV10 single points on a slab in VASP, 4 runs (54 atoms): 2,216 to 4,387 s each on 16 vCPUs (AMD EPYC, Intel Xeon).", "rev-vdW-DF2 test for spin in VASP, 4 runs (54 atoms): 1,442 to 2,320 s each on 16 vCPUs (AMD EPYC)."]}